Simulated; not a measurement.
{"material": "amorphous Lu₀.₇Si₀.₃O₁.₆₅ on GaN", "family": "amorphous insulators on GaN and silicon carbide", "design": {"channel": "GaN", "host": "Lu", "guest": "Si", "share": 0.3, "nitrogen": 0}, "what": "one periodic stack of amorphous Lu₀.₇Si₀.₃O₁.₆₅ and GaN(0001), with two interfaces", "formula": "Ga120Lu28H18N120O75Si12", "method": "Quenched from the melt with the learned potential PET-MAD, and partly relaxed in r²SCAN with the channel's inner planes held. The barriers use this stack's line-up, HSE06 edges for the channel, and dielectric-dependent PBE0 edges for the vibrating glass. The channel is two mirrored halves, whose backs are capped with hydrogen and face each other across a gap.", "check_against_measurements": {"summary": "Barriers for holes were compared with 18 photoemission values from three groups, mostly of simple oxides on GaN. A change of insulator within one group's values was 0.63 eV off, against 1.03 eV for predicting no change, but among the metal oxides alone it was hardly better than predicting no change. Barriers for electrons failed the same check (1.6 eV off, no better than no change), and oxynitrides, the interface's own dipole and the other properties are unchecked.", "properties": {"barrier for holes": {"bar": "missed, with an error in a change of 0.63 eV, where 0.5 was allowed and predicting no change gives 1.03", "least_change_taken_as_resolved": "0.65 eV"}}, "failed": {"barrier for electrons": "an error in a change of 1.63 eV, against a bar of 0.50 and 1.60 for predicting no change"}}, "known_limit": "Against 12 measured cases on GaN and SiC, ten of this method's conduction edges were within about 0.8 eV, as often high as low. MgO's was about 3 eV too low, and that of an oxide of Al and Ti 1.5 eV too high. So a change in the barrier for electrons between insulators was no better than predicting none.", "caveats": ["By our own rule, a cell is partly crystallised if its cations' strongest Bragg peak is over half a perfect crystal's. Glassy ones have 0.15 to 0.4 of it, and some lie between.", "The hybrid's gaps of these glasses can miss those of real films by about 2 eV either way. Silica's is 9.9 eV against a measured 8.9 (Afanas'ev and Stesmans, 2000), and MgO's barriers on GaN are 2.3 eV for holes and 0.1 for electrons, against a measured 1.2 and 2.8 (Supardan and colleagues, 2019)."], "quench_ps": 13.8, "partly_crystallised": false, "strongest_bragg_peak_of_the_cations": 0.335, "barriers_ev": {"electrons": 2.348, "holes": 1.085}, "r2scan_gap_at_one_k_point_ev": 2.352, "largest_force_left_ev_angstrom": 0.095, "structure_from_learned_potential": {"lattice_angstrom": [[9.567, 5.524, 0.0], [-9.567, 5.524, 0.0], [0.0, 0.0, 44.963]], "sites_fractional": [["Ga", 0.9986, 0.4935, 0.6269], ["Ga", 0.1727, 0.837, 0.6251], ["Ga", 0.0072, 0.0013, 0.6206], ["Ga", 0.1697, 0.3324, 0.6237], ["Ga", 0.3402, 0.6638, 0.624], ["Ga", 0.335, 0.1675, 0.6189], ["Ga", 0.5015, 0.4927, 0.6225], ["Ga", 0.6681, 0.8329, 0.6226], ["Ga", 0.5006, 0.9959, 0.6221], ["Ga", 0.6702, 0.33, 0.6251], ["Ga", 0.8389, 0.6748, 0.6246], ["Ga", 0.836, 0.1598, 0.6243], ["N", 0.1676, 0.664, 0.6127], ["N", 0.3351, 0.9991, 0.6086], ["N", 0.1688, 0.1694, 0.6068], ["N", 0.3353, 0.4957, 0.6089], ["N", 0.5021, 0.8302, 0.6085], ["N", 0.5077, 0.3303, 0.6082], ["N", 0.6688, 0.6661, 0.61], ["N", 0.8365, 0.9964, 0.609], ["N", 0.6708, 0.1641, 0.6105], ["N", 0.8362, 0.5016, 0.612], ["N", 0.007, 0.8336, 0.6091], ["N", 0.0001, 0.3308, 0.6109], ["Ga", 0.1664, 0.666, 0.5675], ["Ga", 0.333, 0.999, 0.5655], ["Ga", 0.1667, 0.1677, 0.5646], ["Ga", 0.3333, 0.4991, 0.566], ["Ga", 0.5, 0.8324, 0.5656], ["Ga", 0.5019, 0.3336, 0.5654], ["Ga", 0.6672, 0.6667, 0.5663], ["Ga", 0.8334, 0.9997, 0.5657], ["Ga", 0.6673, 0.1668, 0.5665], ["Ga", 0.8339, 0.5003, 0.5673], ["Ga", 0.0011, 0.8329, 0.5659], ["Ga", 0.0001, 0.3333, 0.5668], ["N", 0.0, 0.5, 0.552], ["N", 0.1667, 0.8333, 0.552], ["N", 0.0, 0.0, 0.552], ["N", 0.1667, 0.3333, 0.552], ["N", 0.3333, 0.6667, 0.552], ["N", 0.3333, 0.1667, 0.552], ["N", 0.5, 0.5, 0.552], ["N", 0.6667, 0.8333, 0.552], ["N", 0.5, 0.0, 0.552], ["N", 0.6667, 0.3333, 0.552], ["N", 0.8333, 0.6667, 0.552], ["N", 0.8333, 0.1667, 0.552], ["Ga", 0.0, 0.5, 0.5085], ["Ga", 0.1667, 0.8333, 0.5085], ["Ga", 0.0, 0.0, 0.5085], ["Ga", 0.1667, 0.3333, 0.5085], ["Ga", 0.3333, 0.6667, 0.5085], ["Ga", 0.3333, 0.1667, 0.5085], ["Ga", 0.5, 0.5, 0.5085], ["Ga", 0.6667, 0.8333, 0.5085], ["Ga", 0.5, 0.0, 0.5085], ["Ga", 0.6667, 0.3333, 0.5085], ["Ga", 0.8333, 0.6667, 0.5085], ["Ga", 0.8333, 0.1667, 0.5085], ["N", 0.1667, 0.6667, 0.4943], ["N", 0.3333, 1.0, 0.4943], ["N", 0.1667, 0.1667, 0.4943], ["N", 0.3333, 0.5, 0.4943], ["N", 0.5, 0.8333, 0.4943], ["N", 0.5, 0.3333, 0.4943], ["N", 0.6667, 0.6667, 0.4943], ["N", 0.8333, 1.0, 0.4943], ["N", 0.6667, 0.1667, 0.4943], ["N", 0.8333, 0.5, 0.4943], ["N", 0.0, 0.8333, 0.4943], ["N", 1.0, 0.3333, 0.4943], ["Ga", 0.1667, 0.6667, 0.4507], ["Ga", 0.3333, 1.0, 0.4507], ["Ga", 0.1667, 0.1667, 0.4507], ["Ga", 0.3333, 0.5, 0.4507], ["Ga", 0.5, 0.8333, 0.4507], ["Ga", 0.5, 0.3333, 0.4507], ["Ga", 0.6667, 0.6667, 0.4507], ["Ga", 0.8333, 1.0, 0.4507], ["Ga", 0.6667, 0.1667, 0.4507], ["Ga", 0.8333, 0.5, 0.4507], ["Ga", 0.0, 0.8333, 0.4507], ["Ga", 1.0, 0.3333, 0.4507], ["N", 0.0, 0.5, 0.4365], ["N", 0.1667, 0.8333, 0.4365], ["N", 0.0, 0.0, 0.4365], ["N", 0.1667, 0.3333, 0.4365], ["N", 0.3333, 0.6667, 0.4365], ["N", 0.3333, 0.1667, 0.4365], ["N", 0.5, 0.5, 0.4365], ["N", 0.6667, 0.8333, 0.4365], ["N", 0.5, 0.0, 0.4365], ["N", 0.6667, 0.3333, 0.4365], ["N", 0.8333, 0.6667, 0.4365], ["N", 0.8333, 0.1667, 0.4365], ["Ga", 0.0, 0.5, 0.393], ["Ga", 0.1667, 0.8333, 0.393], ["Ga", 0.0, 0.0, 0.393], ["Ga", 0.1667, 0.3333, 0.393], ["Ga", 0.3333, 0.6667, 0.393], ["Ga", 0.3333, 0.1667, 0.393], ["Ga", 0.5, 0.5, 0.393], ["Ga", 0.6667, 0.8333, 0.393], ["Ga", 0.5, 0.0, 0.393], ["Ga", 0.6667, 0.3333, 0.393], ["Ga", 0.8333, 0.6667, 0.393], ["Ga", 0.8333, 0.1667, 0.393], ["N", 0.1667, 0.6667, 0.3787], ["N", 0.3333, 1.0, 0.3787], ["N", 0.1667, 0.1667, 0.3787], ["N", 0.3333, 0.5, 0.3787], ["N", 0.5, 0.8333, 0.3787], ["N", 0.5, 0.3333, 0.3787], ["N", 0.6667, 0.6667, 0.3787], ["N", 0.8333, 1.0, 0.3787], ["N", 0.6667, 0.1667, 0.3787], ["N", 0.8333, 0.5, 0.3787], ["N", 0.0, 0.8333, 0.3787], ["N", 1.0, 0.3333, 0.3787], ["H", 0.3333, 1.0, 0.356], ["H", 0.1667, 0.1667, 0.356], ["H", 0.3333, 0.5, 0.356], ["H", 0.5, 0.8333, 0.356], ["H", 0.6667, 0.6667, 0.356], ["H", 0.6667, 0.1667, 0.356], ["H", 0.8333, 0.5, 0.356], ["H", 0.0, 0.8333, 0.356], ["H", 1.0, 0.3333, 0.356], ["Ga", 0.9921, 0.5032, 0.9996], ["Ga", 0.1639, 0.8345, 0.0075], ["Ga", 0.9937, 0.0059, 0.9976], ["Ga", 0.1614, 0.3368, 0.9995], ["Ga", 0.3332, 0.6691, 0.9996], ["Ga", 0.3269, 0.1662, 0.0009], ["Ga", 0.4946, 0.4975, 0.9979], ["Ga", 0.66, 0.8239, 0.002], ["Ga", 0.5031, 0.9985, 0.0026], ["Ga", 0.6602, 0.3342, 0.9995], ["Ga", 0.832, 0.6747, 0.9982], ["Ga", 0.8331, 0.1771, 0.0006], ["N", 0.1639, 0.6669, 0.0139], ["N", 0.3338, 0.0001, 0.0145], ["N", 0.1597, 0.1676, 0.0139], ["N", 0.3303, 0.5021, 0.0135], ["N", 0.4975, 0.8313, 0.0158], ["N", 0.4936, 0.3324, 0.0144], ["N", 0.6624, 0.6599, 0.0147], ["N", 0.8261, 0.0017, 0.0135], ["N", 0.6636, 0.17, 0.0148], ["N", 0.827, 0.5043, 0.0138], ["N", 0.9991, 0.8405, 0.0137], ["N", 0.9986, 0.3404, 0.0149], ["Ga", 0.1665, 0.6646, 0.0584], ["Ga", 0.335, 0.0018, 0.0589], ["Ga", 0.1652, 0.1668, 0.0573], ["Ga", 0.3336, 0.5, 0.0571], ["Ga", 0.4998, 0.8325, 0.0586], ["Ga", 0.5, 0.3343, 0.0575], ["Ga", 0.6658, 0.6646, 0.0577], ["Ga", 0.8325, 0.0005, 0.0573], ["Ga", 0.6673, 0.1681, 0.0581], ["Ga", 0.8322, 0.5006, 0.0572], ["Ga", 0.9974, 0.8342, 0.0582], ["Ga", 0.0003, 0.3342, 0.0579], ["N", 0.0, 0.5, 0.072], ["N", 0.1667, 0.8333, 0.072], ["N", 0.0, 0.0, 0.072], ["N", 0.1667, 0.3333, 0.072], ["N", 0.3333, 0.6667, 0.072], ["N", 0.3333, 0.1667, 0.072], ["N", 0.5, 0.5, 0.072], ["N", 0.6667, 0.8333, 0.072], ["N", 0.5, 0.0, 0.072], ["N", 0.6667, 0.3333, 0.072], ["N", 0.8333, 0.6667, 0.072], ["N", 0.8333, 0.1667, 0.072], ["Ga", 0.0, 0.5, 0.1155], ["Ga", 0.1667, 0.8333, 0.1155], ["Ga", 0.0, 0.0, 0.1155], ["Ga", 0.1667, 0.3333, 0.1155], ["Ga", 0.3333, 0.6667, 0.1155], ["Ga", 0.3333, 0.1667, 0.1155], ["Ga", 0.5, 0.5, 0.1155], ["Ga", 0.6667, 0.8333, 0.1155], ["Ga", 0.5, 0.0, 0.1155], ["Ga", 0.6667, 0.3333, 0.1155], ["Ga", 0.8333, 0.6667, 0.1155], ["Ga", 0.8333, 0.1667, 0.1155], ["N", 0.1667, 0.6667, 0.1298], ["N", 0.3333, 1.0, 0.1298], ["N", 0.1667, 0.1667, 0.1298], ["N", 0.3333, 0.5, 0.1298], ["N", 0.5, 0.8333, 0.1298], ["N", 0.5, 0.3333, 0.1298], ["N", 0.6667, 0.6667, 0.1298], ["N", 0.8333, 1.0, 0.1298], ["N", 0.6667, 0.1667, 0.1298], ["N", 0.8333, 0.5, 0.1298], ["N", 0.0, 0.8333, 0.1298], ["N", 1.0, 0.3333, 0.1298], ["Ga", 0.1667, 0.6667, 0.1733], ["Ga", 0.3333, 1.0, 0.1733], ["Ga", 0.1667, 0.1667, 0.1733], ["Ga", 0.3333, 0.5, 0.1733], ["Ga", 0.5, 0.8333, 0.1733], ["Ga", 0.5, 0.3333, 0.1733], ["Ga", 0.6667, 0.6667, 0.1733], ["Ga", 0.8333, 1.0, 0.1733], ["Ga", 0.6667, 0.1667, 0.1733], ["Ga", 0.8333, 0.5, 0.1733], ["Ga", 0.0, 0.8333, 0.1733], ["Ga", 1.0, 0.3333, 0.1733], ["N", 0.0, 0.5, 0.1875], ["N", 0.1667, 0.8333, 0.1875], ["N", 0.0, 0.0, 0.1875], ["N", 0.1667, 0.3333, 0.1875], ["N", 0.3333, 0.6667, 0.1875], ["N", 0.3333, 0.1667, 0.1875], ["N", 0.5, 0.5, 0.1875], ["N", 0.6667, 0.8333, 0.1875], ["N", 0.5, 0.0, 0.1875], ["N", 0.6667, 0.3333, 0.1875], ["N", 0.8333, 0.6667, 0.1875], ["N", 0.8333, 0.1667, 0.1875], ["Ga", 0.0, 0.5, 0.2311], ["Ga", 0.1667, 0.8333, 0.2311], ["Ga", 0.0, 0.0, 0.2311], ["Ga", 0.1667, 0.3333, 0.2311], ["Ga", 0.3333, 0.6667, 0.2311], ["Ga", 0.3333, 0.1667, 0.2311], ["Ga", 0.5, 0.5, 0.2311], ["Ga", 0.6667, 0.8333, 0.2311], ["Ga", 0.5, 0.0, 0.2311], ["Ga", 0.6667, 0.3333, 0.2311], ["Ga", 0.8333, 0.6667, 0.2311], ["Ga", 0.8333, 0.1667, 0.2311], ["N", 0.1667, 0.6667, 0.2453], ["N", 0.3333, 1.0, 0.2453], ["N", 0.1667, 0.1667, 0.2453], ["N", 0.3333, 0.5, 0.2453], ["N", 0.5, 0.8333, 0.2453], ["N", 0.5, 0.3333, 0.2453], ["N", 0.6667, 0.6667, 0.2453], ["N", 0.8333, 1.0, 0.2453], ["N", 0.6667, 0.1667, 0.2453], ["N", 0.8333, 0.5, 0.2453], ["N", 0.0, 0.8333, 0.2453], ["N", 1.0, 0.3333, 0.2453], ["H", 0.3333, 1.0, 0.268], ["H", 0.1667, 0.1667, 0.268], ["H", 0.3333, 0.5, 0.268], ["H", 0.5, 0.8333, 0.268], ["H", 0.6667, 0.6667, 0.268], ["H", 0.6667, 0.1667, 0.268], ["H", 0.8333, 0.5, 0.268], ["H", 0.0, 0.8333, 0.268], ["H", 1.0, 0.3333, 0.268], ["O", 0.227, 0.9233, 0.8557], ["O", 0.0353, 0.537, 0.7908], ["O", 0.0962, 0.904, 0.7441], ["O", 0.472, 0.4829, 0.957], ["O", 0.1514, 0.34, 0.9587], ["Lu", 0.869, 0.0371, 0.7492], ["O", 0.0206, 0.6714, 0.7122], ["O", 0.9815, 0.4647, 0.6696], ["O", 0.5836, 0.7178, 0.8112], ["O", 0.6057, 0.1341, 0.8985], ["O", 0.0493, 0.136, 0.7789], ["O", 0.477, 0.9627, 0.6617], ["Si", 0.3029, 0.5378, 0.7497], ["Lu", 0.0284, 0.9416, 0.7956], ["O", 0.5642, 0.0123, 0.8271], ["Lu", 0.003, 0.3702, 0.9335], ["Lu", 0.8, 0.5166, 0.9364], ["O", 0.5152, 0.4743, 0.6623], ["O", 0.3719, 0.4828, 0.9004], ["O", 0.4035, 0.0654, 0.7048], ["Si", 0.3534, 0.9265, 0.6847], ["O", 0.8417, 0.8554, 0.7724], ["O", 0.6458, 0.5217, 0.7119], ["Lu", 0.6424, 0.9664, 0.8767], ["O", 0.0892, 0.7854, 0.7997], ["Si", 0.7301, 0.2734, 0.8817], ["Lu", 0.8178, 0.256, 0.7023], ["O", 0.8218, 0.9676, 0.9018], ["O", 0.6888, 0.0306, 0.7115], ["Lu", 0.5271, 0.6362, 0.6897], ["O", 0.0272, 0.6168, 0.8484], ["O", 0.107, 0.3258, 0.8893], ["O", 0.5346, 0.8462, 0.9166], ["O", 0.2783, 0.5986, 0.862], ["O", 0.353, 0.6385, 0.6637], ["Lu", 0.7592, 0.9953, 0.9438], ["O", 0.1715, 0.5624, 0.9119], ["O", 0.6709, 0.9829, 0.7756], ["O", 0.3502, 0.9194, 0.764], ["O", 0.3223, 0.1904, 0.6593], ["O", 0.1592, 0.3032, 0.6649], ["Si", 0.1964, 0.0512, 0.8635], ["Lu", 0.3011, 0.0848, 0.7456], ["Lu", 0.027, 0.3382, 0.7809], ["O", 0.6696, 0.8412, 0.6648], ["O", 0.6111, 0.7708, 0.727], ["Lu", 0.5067, 0.8831, 0.7418], ["O", 0.8447, 0.3947, 0.9037], ["O", 0.2744, 0.0868, 0.7931], ["O", 0.7523, 0.3787, 0.7277], ["O", 0.6789, 0.3256, 0.6671], ["O", 0.1397, 0.0413, 0.8971], ["O", 0.6001, 0.7528, 0.8683], ["Lu", 0.3562, 0.5841, 0.8191], ["O", 0.9722, 0.5101, 0.9594], ["Si", 0.7616, 0.9763, 0.6862], ["Si", 0.4195, 0.8454, 0.94], ["Lu", 0.8368, 0.5387, 0.6888], ["O", 0.6807, 0.5202, 0.7704], ["Si", 0.6449, 0.4281, 0.7415], ["O", 0.1638, 0.5488, 0.7417], ["O", 0.428, 0.4452, 0.8301], ["O", 0.9597, 0.0045, 0.9574], ["O", 0.804, 0.1934, 0.8665], ["O", 0.8693, 0.7135, 0.665], ["O", 0.6799, 0.3631, 0.861], ["O", 0.8396, 0.1978, 0.9596], ["O", 0.3157, 0.1492, 0.9607], ["Lu", 0.5593, 0.6487, 0.9242], ["Lu", 0.9839, 0.1912, 0.8513], ["O", 0.5185, 0.987, 0.9608], ["Si", 0.2336, 0.4912, 0.8892], ["Lu", 0.1321, 0.7309, 0.7538], ["Lu", 0.6449, 0.6906, 0.7678], ["O", 0.1914, 0.1372, 0.7087], ["O", 0.3324, 0.1947, 0.8524], ["Lu", 0.2616, 0.2616, 0.811], ["O", 0.1322, 0.35, 0.8248], ["O", 0.6514, 0.7958, 0.9617], ["Lu", 0.8365, 0.5949, 0.8662], ["O", 0.3501, 0.7051, 0.9594], ["O", 0.4376, 0.2705, 0.9082], ["Si", 0.6914, 0.7801, 0.8386], ["O", 0.8283, 0.1214, 0.6654], ["O", 0.8506, 0.7048, 0.9576], ["O", 0.2655, 0.4205, 0.775], ["O", 0.0793, 0.0573, 0.84], ["Lu", 0.1748, 0.7359, 0.8871], ["O", 0.2011, 0.8694, 0.6672], ["O", 0.9781, 0.7116, 0.9013], ["Lu", 0.4943, 0.2985, 0.6895], ["Lu", 0.0248, 0.8767, 0.6978], ["Si", 0.7063, 0.0412, 0.8097], ["Lu", 0.3469, 0.9521, 0.8125], ["Lu", 0.1858, 0.5773, 0.6938], ["O", 0.487, 0.2939, 0.7394], ["Lu", 0.4818, 0.1488, 0.9352], ["O", 0.8481, 0.1908, 0.808], ["O", 0.344, 0.5146, 0.7166], ["O", 0.417, 0.679, 0.7667], ["Si", 0.0976, 0.6561, 0.816], ["O", 0.8117, 0.7388, 0.8393], ["O", 0.3188, 0.8845, 0.9213], ["Lu", 0.9594, 0.8879, 0.9203], ["O", 0.878, 0.9593, 0.7049], ["O", 0.6797, 0.5684, 0.9008], ["O", 0.0524, 0.025, 0.6605], ["O", 0.6456, 0.3281, 0.9586], ["Lu", 0.297, 0.3012, 0.9344], ["O", 0.3271, 0.7998, 0.7081], ["O", 0.7649, 0.9578, 0.8333], ["Lu", 0.4958, 0.3909, 0.8703], ["O", 0.9357, 0.2529, 0.7373], ["O", 0.2686, 0.7295, 0.8163], ["Si", 0.177, 0.1717, 0.6748]]}, "structure_after_r2scan": {"lattice_angstrom": [[9.567, 5.524, 0.0], [-9.567, 5.524, 0.0], [0.0, 0.0, 44.963]], "sites_fractional": [["Ga", 0.9981, 0.492, 0.627], ["Ga", 0.1729, 0.8359, 0.6252], ["Ga", 0.0072, 0.0002, 0.6209], ["Ga", 0.1693, 0.3313, 0.6239], ["Ga", 0.3397, 0.6623, 0.6245], ["Ga", 0.3346, 0.1667, 0.6193], ["Ga", 0.5016, 0.4916, 0.6233], ["Ga", 0.6676, 0.8313, 0.6229], ["Ga", 0.5004, 0.9948, 0.6224], ["Ga", 0.6699, 0.3285, 0.6254], ["Ga", 0.8385, 0.6731, 0.6248], ["Ga", 0.8358, 0.1582, 0.6246], ["N", 0.1674, 0.6629, 0.6125], ["N", 0.3352, 0.9984, 0.6087], ["N", 0.1686, 0.1683, 0.6069], ["N", 0.3355, 0.4946, 0.6092], ["N", 0.5018, 0.8292, 0.6087], ["N", 0.5073, 0.3292, 0.6084], ["N", 0.6686, 0.665, 0.6101], ["N", 0.8364, 0.9951, 0.6092], ["N", 0.671, 0.1629, 0.6106], ["N", 0.8357, 0.5002, 0.6119], ["N", 0.0071, 0.8327, 0.6092], ["N", 0.9995, 0.3291, 0.6109], ["Ga", 0.1664, 0.6659, 0.5677], ["Ga", 0.3331, 0.9991, 0.5657], ["Ga", 0.1667, 0.1677, 0.5648], ["Ga", 0.3335, 0.4991, 0.5663], ["Ga", 0.4999, 0.8323, 0.5659], ["Ga", 0.5019, 0.3336, 0.5657], ["Ga", 0.6671, 0.6665, 0.5666], ["Ga", 0.8334, 0.9996, 0.5659], ["Ga", 0.6674, 0.1667, 0.5668], ["Ga", 0.8338, 0.5001, 0.5675], ["Ga", 0.0011, 0.8328, 0.5661], ["Ga", 0.0, 0.3331, 0.567], ["N", 0.0, 0.5, 0.552], ["N", 0.1667, 0.8333, 0.552], ["N", 0.0, 0.0, 0.552], ["N", 0.1667, 0.3333, 0.552], ["N", 0.3333, 0.6667, 0.552], ["N", 0.3333, 0.1667, 0.552], ["N", 0.5, 0.5, 0.552], ["N", 0.6667, 0.8333, 0.552], ["N", 0.5, 0.0, 0.552], ["N", 0.6667, 0.3333, 0.552], ["N", 0.8333, 0.6667, 0.552], ["N", 0.8333, 0.1667, 0.552], ["Ga", 0.0, 0.5, 0.5085], ["Ga", 0.1667, 0.8333, 0.5085], ["Ga", 0.0, 0.0, 0.5085], ["Ga", 0.1667, 0.3333, 0.5085], ["Ga", 0.3333, 0.6667, 0.5085], ["Ga", 0.3333, 0.1667, 0.5085], ["Ga", 0.5, 0.5, 0.5085], ["Ga", 0.6667, 0.8333, 0.5085], ["Ga", 0.5, 0.0, 0.5085], ["Ga", 0.6667, 0.3333, 0.5085], ["Ga", 0.8333, 0.6667, 0.5085], ["Ga", 0.8333, 0.1667, 0.5085], ["N", 0.1667, 0.6667, 0.4943], ["N", 0.3333, 1.0, 0.4943], ["N", 0.1667, 0.1667, 0.4943], ["N", 0.3333, 0.5, 0.4943], ["N", 0.5, 0.8333, 0.4943], ["N", 0.5, 0.3333, 0.4943], ["N", 0.6667, 0.6667, 0.4943], ["N", 0.8333, 1.0, 0.4943], ["N", 0.6667, 0.1667, 0.4943], ["N", 0.8333, 0.5, 0.4943], ["N", 0.0, 0.8333, 0.4943], ["N", 1.0, 0.3333, 0.4943], ["Ga", 0.1667, 0.6667, 0.4507], ["Ga", 0.3333, 1.0, 0.4507], ["Ga", 0.1667, 0.1667, 0.4507], ["Ga", 0.3333, 0.5, 0.4507], ["Ga", 0.5, 0.8333, 0.4507], ["Ga", 0.5, 0.3333, 0.4507], ["Ga", 0.6667, 0.6667, 0.4507], ["Ga", 0.8333, 1.0, 0.4507], ["Ga", 0.6667, 0.1667, 0.4507], ["Ga", 0.8333, 0.5, 0.4507], ["Ga", 0.0, 0.8333, 0.4507], ["Ga", 1.0, 0.3333, 0.4507], ["N", 0.0, 0.5, 0.4365], ["N", 0.1667, 0.8333, 0.4365], ["N", 0.0, 0.0, 0.4365], ["N", 0.1667, 0.3333, 0.4365], ["N", 0.3333, 0.6667, 0.4365], ["N", 0.3333, 0.1667, 0.4365], ["N", 0.5, 0.5, 0.4365], ["N", 0.6667, 0.8333, 0.4365], ["N", 0.5, 0.0, 0.4365], ["N", 0.6667, 0.3333, 0.4365], ["N", 0.8333, 0.6667, 0.4365], ["N", 0.8333, 0.1667, 0.4365], ["Ga", 0.0, 0.5, 0.393], ["Ga", 0.1667, 0.8333, 0.393], ["Ga", 0.0, 0.0, 0.393], ["Ga", 0.1667, 0.3333, 0.393], ["Ga", 0.3333, 0.6667, 0.393], ["Ga", 0.3333, 0.1667, 0.393], ["Ga", 0.5, 0.5, 0.393], ["Ga", 0.6667, 0.8333, 0.393], ["Ga", 0.5, 0.0, 0.393], ["Ga", 0.6667, 0.3333, 0.393], ["Ga", 0.8333, 0.6667, 0.393], ["Ga", 0.8333, 0.1667, 0.393], ["N", 0.1667, 0.6667, 0.3787], ["N", 0.3333, 1.0, 0.3787], ["N", 0.1667, 0.1667, 0.3787], ["N", 0.3333, 0.5, 0.3787], ["N", 0.5, 0.8333, 0.3787], ["N", 0.5, 0.3333, 0.3787], ["N", 0.6667, 0.6667, 0.3787], ["N", 0.8333, 1.0, 0.3787], ["N", 0.6667, 0.1667, 0.3787], ["N", 0.8333, 0.5, 0.3787], ["N", 0.0, 0.8333, 0.3787], ["N", 1.0, 0.3333, 0.3787], ["H", 0.3333, 1.0, 0.356], ["H", 0.1667, 0.1667, 0.356], ["H", 0.3333, 0.5, 0.356], ["H", 0.5, 0.8333, 0.356], ["H", 0.6667, 0.6667, 0.356], ["H", 0.6667, 0.1667, 0.356], ["H", 0.8333, 0.5, 0.356], ["H", 0.0, 0.8333, 0.356], ["H", 1.0, 0.3333, 0.356], ["Ga", 0.9929, 0.5042, 0.9995], ["Ga", 0.1649, 0.8359, 0.007], ["Ga", 0.9947, 0.0073, 0.9977], ["Ga", 0.1628, 0.3384, 0.9994], ["Ga", 0.3339, 0.6711, 0.9998], ["Ga", 0.3278, 0.1683, 0.0006], ["Ga", 0.4956, 0.4998, 0.9975], ["Ga", 0.6605, 0.8251, 0.0017], ["Ga", 0.5045, 1.0, 0.0024], ["Ga", 0.6603, 0.3351, 0.9994], ["Ga", 0.8328, 0.6758, 0.9981], ["Ga", 0.8345, 0.1788, 0.0007], ["N", 0.1642, 0.6681, 0.0142], ["N", 0.335, 0.0018, 0.0143], ["N", 0.1608, 0.1693, 0.014], ["N", 0.3318, 0.5042, 0.0136], ["N", 0.4986, 0.833, 0.0159], ["N", 0.4943, 0.3344, 0.0143], ["N", 0.6632, 0.6615, 0.0147], ["N", 0.8268, 0.0028, 0.0137], ["N", 0.6647, 0.1714, 0.0148], ["N", 0.8276, 0.505, 0.0138], ["N", 1.0, 0.8416, 0.0138], ["N", 1.0, 0.3419, 0.015], ["Ga", 0.1664, 0.6647, 0.0582], ["Ga", 0.3351, 0.002, 0.0585], ["Ga", 0.1652, 0.1671, 0.0572], ["Ga", 0.3337, 0.5002, 0.0569], ["Ga", 0.5, 0.8328, 0.0585], ["Ga", 0.5, 0.3346, 0.0572], ["Ga", 0.6657, 0.6647, 0.0575], ["Ga", 0.8324, 0.0006, 0.0571], ["Ga", 0.6673, 0.1683, 0.0579], ["Ga", 0.832, 0.5006, 0.057], ["Ga", 0.9976, 0.8343, 0.058], ["Ga", 0.0005, 0.3345, 0.0578], ["N", 0.0, 0.5, 0.072], ["N", 0.1667, 0.8333, 0.072], ["N", 0.0, 0.0, 0.072], ["N", 0.1667, 0.3333, 0.072], ["N", 0.3333, 0.6667, 0.072], ["N", 0.3333, 0.1667, 0.072], ["N", 0.5, 0.5, 0.072], ["N", 0.6667, 0.8333, 0.072], ["N", 0.5, 0.0, 0.072], ["N", 0.6667, 0.3333, 0.072], ["N", 0.8333, 0.6667, 0.072], ["N", 0.8333, 0.1667, 0.072], ["Ga", 0.0, 0.5, 0.1155], ["Ga", 0.1667, 0.8333, 0.1155], ["Ga", 0.0, 0.0, 0.1155], ["Ga", 0.1667, 0.3333, 0.1155], ["Ga", 0.3333, 0.6667, 0.1155], ["Ga", 0.3333, 0.1667, 0.1155], ["Ga", 0.5, 0.5, 0.1155], ["Ga", 0.6667, 0.8333, 0.1155], ["Ga", 0.5, 0.0, 0.1155], ["Ga", 0.6667, 0.3333, 0.1155], ["Ga", 0.8333, 0.6667, 0.1155], ["Ga", 0.8333, 0.1667, 0.1155], ["N", 0.1667, 0.6667, 0.1298], ["N", 0.3333, 1.0, 0.1298], ["N", 0.1667, 0.1667, 0.1298], ["N", 0.3333, 0.5, 0.1298], ["N", 0.5, 0.8333, 0.1298], ["N", 0.5, 0.3333, 0.1298], ["N", 0.6667, 0.6667, 0.1298], ["N", 0.8333, 1.0, 0.1298], ["N", 0.6667, 0.1667, 0.1298], ["N", 0.8333, 0.5, 0.1298], ["N", 0.0, 0.8333, 0.1298], ["N", 1.0, 0.3333, 0.1298], ["Ga", 0.1667, 0.6667, 0.1733], ["Ga", 0.3333, 1.0, 0.1733], ["Ga", 0.1667, 0.1667, 0.1733], ["Ga", 0.3333, 0.5, 0.1733], ["Ga", 0.5, 0.8333, 0.1733], ["Ga", 0.5, 0.3333, 0.1733], ["Ga", 0.6667, 0.6667, 0.1733], ["Ga", 0.8333, 1.0, 0.1733], ["Ga", 0.6667, 0.1667, 0.1733], ["Ga", 0.8333, 0.5, 0.1733], ["Ga", 0.0, 0.8333, 0.1733], ["Ga", 1.0, 0.3333, 0.1733], ["N", 0.0, 0.5, 0.1875], ["N", 0.1667, 0.8333, 0.1875], ["N", 0.0, 0.0, 0.1875], ["N", 0.1667, 0.3333, 0.1875], ["N", 0.3333, 0.6667, 0.1875], ["N", 0.3333, 0.1667, 0.1875], ["N", 0.5, 0.5, 0.1875], ["N", 0.6667, 0.8333, 0.1875], ["N", 0.5, 0.0, 0.1875], ["N", 0.6667, 0.3333, 0.1875], ["N", 0.8333, 0.6667, 0.1875], ["N", 0.8333, 0.1667, 0.1875], ["Ga", 0.0, 0.5, 0.2311], ["Ga", 0.1667, 0.8333, 0.2311], ["Ga", 0.0, 0.0, 0.2311], ["Ga", 0.1667, 0.3333, 0.2311], ["Ga", 0.3333, 0.6667, 0.2311], ["Ga", 0.3333, 0.1667, 0.2311], ["Ga", 0.5, 0.5, 0.2311], ["Ga", 0.6667, 0.8333, 0.2311], ["Ga", 0.5, 0.0, 0.2311], ["Ga", 0.6667, 0.3333, 0.2311], ["Ga", 0.8333, 0.6667, 0.2311], ["Ga", 0.8333, 0.1667, 0.2311], ["N", 0.1667, 0.6667, 0.2453], ["N", 0.3333, 1.0, 0.2453], ["N", 0.1667, 0.1667, 0.2453], ["N", 0.3333, 0.5, 0.2453], ["N", 0.5, 0.8333, 0.2453], ["N", 0.5, 0.3333, 0.2453], ["N", 0.6667, 0.6667, 0.2453], ["N", 0.8333, 1.0, 0.2453], ["N", 0.6667, 0.1667, 0.2453], ["N", 0.8333, 0.5, 0.2453], ["N", 0.0, 0.8333, 0.2453], ["N", 1.0, 0.3333, 0.2453], ["H", 0.3333, 1.0, 0.268], ["H", 0.1667, 0.1667, 0.268], ["H", 0.3333, 0.5, 0.268], ["H", 0.5, 0.8333, 0.268], ["H", 0.6667, 0.6667, 0.268], ["H", 0.6667, 0.1667, 0.268], ["H", 0.8333, 0.5, 0.268], ["H", 0.0, 0.8333, 0.268], ["H", 1.0, 0.3333, 0.268], ["O", 0.2271, 0.9259, 0.8566], ["O", 0.0392, 0.536, 0.7918], ["O", 0.0939, 0.899, 0.7428], ["O", 0.4753, 0.4881, 0.9567], ["O", 0.1536, 0.3433, 0.9589], ["Lu", 0.8701, 0.0292, 0.7495], ["O", 0.0225, 0.6654, 0.7118], ["O", 0.9801, 0.4632, 0.6692], ["O", 0.585, 0.7173, 0.8115], ["O", 0.6068, 0.137, 0.8983], ["O", 0.0426, 0.13, 0.781], ["O", 0.4787, 0.9642, 0.662], ["Si", 0.3006, 0.5337, 0.7497], ["Lu", 0.0192, 0.935, 0.7991], ["O", 0.5666, 0.0141, 0.8277], ["Lu", 0.006, 0.3734, 0.9331], ["Lu", 0.7986, 0.5165, 0.9362], ["O", 0.5178, 0.4737, 0.6628], ["O", 0.3758, 0.4881, 0.9004], ["O", 0.4, 0.0636, 0.705], ["Si", 0.3542, 0.9256, 0.685], ["O", 0.8393, 0.8478, 0.7733], ["O", 0.6459, 0.5208, 0.7135], ["Lu", 0.6457, 0.9695, 0.8764], ["O", 0.0868, 0.7832, 0.8], ["Si", 0.7327, 0.2761, 0.8817], ["Lu", 0.815, 0.2499, 0.703], ["O", 0.8235, 0.9681, 0.9023], ["O", 0.6861, 0.0251, 0.7114], ["Lu", 0.5255, 0.634, 0.6904], ["O", 0.0304, 0.6187, 0.849], ["O", 0.1107, 0.3305, 0.8896], ["O", 0.5322, 0.8464, 0.9161], ["O", 0.283, 0.6026, 0.8618], ["O", 0.3506, 0.6377, 0.664], ["Lu", 0.7609, 0.9986, 0.9438], ["O", 0.1757, 0.5673, 0.912], ["O", 0.6745, 0.9859, 0.7759], ["O", 0.3502, 0.9189, 0.7646], ["O", 0.3217, 0.1896, 0.6596], ["O", 0.1578, 0.3015, 0.6649], ["Si", 0.1991, 0.0555, 0.8647], ["Lu", 0.2954, 0.0811, 0.746], ["Lu", 0.0253, 0.3358, 0.7807], ["O", 0.6672, 0.8375, 0.6649], ["O", 0.6119, 0.7684, 0.7278], ["Lu", 0.5073, 0.8807, 0.7427], ["O", 0.846, 0.3956, 0.9041], ["O", 0.2674, 0.0814, 0.7937], ["O", 0.7464, 0.3708, 0.7282], ["O", 0.6777, 0.3232, 0.6673], ["O", 0.1465, 0.0481, 0.8986], ["O", 0.6091, 0.7566, 0.8687], ["Lu", 0.3541, 0.5831, 0.8184], ["O", 0.9729, 0.511, 0.9595], ["Si", 0.7602, 0.9723, 0.6862], ["Si", 0.4205, 0.8487, 0.9399], ["Lu", 0.8352, 0.5348, 0.6894], ["O", 0.6781, 0.5113, 0.7719], ["Si", 0.6415, 0.4223, 0.7425], ["O", 0.1614, 0.5452, 0.7421], ["O", 0.4274, 0.4453, 0.8298], ["O", 0.9602, 0.005, 0.9578], ["O", 0.8075, 0.1951, 0.8675], ["O", 0.869, 0.7091, 0.6651], ["O", 0.6844, 0.3666, 0.8607], ["O", 0.8442, 0.2012, 0.9599], ["O", 0.3162, 0.1528, 0.9606], ["Lu", 0.565, 0.6541, 0.9228], ["Lu", 0.9872, 0.1981, 0.8509], ["O", 0.5226, 0.9903, 0.9608], ["Si", 0.2374, 0.4963, 0.8891], ["Lu", 0.1328, 0.7305, 0.7541], ["Lu", 0.643, 0.6829, 0.7681], ["O", 0.1902, 0.1391, 0.7091], ["O", 0.3351, 0.1961, 0.8528], ["Lu", 0.2607, 0.2604, 0.8108], ["O", 0.1356, 0.3546, 0.8246], ["O", 0.6513, 0.7984, 0.9615], ["Lu", 0.8397, 0.6004, 0.8657], ["O", 0.348, 0.7112, 0.9601], ["O", 0.4424, 0.2767, 0.9081], ["Si", 0.6957, 0.7843, 0.8383], ["O", 0.828, 0.118, 0.6656], ["O", 0.8525, 0.7055, 0.9578], ["O", 0.2633, 0.4143, 0.7744], ["O", 0.0793, 0.0601, 0.8421], ["Lu", 0.1764, 0.7401, 0.8872], ["O", 0.2015, 0.8662, 0.6673], ["O", 0.9804, 0.7155, 0.9013], ["Lu", 0.493, 0.2951, 0.6901], ["Lu", 0.0245, 0.8725, 0.6972], ["Si", 0.7086, 0.0454, 0.8098], ["Lu", 0.3485, 0.9547, 0.8128], ["Lu", 0.182, 0.5791, 0.6942], ["O", 0.4826, 0.2902, 0.7401], ["Lu", 0.4796, 0.1485, 0.9343], ["O", 0.8473, 0.1973, 0.809], ["O", 0.3427, 0.5127, 0.7166], ["O", 0.4137, 0.6747, 0.7672], ["Si", 0.0997, 0.657, 0.8164], ["O", 0.8223, 0.7503, 0.8383], ["O", 0.3205, 0.8908, 0.9217], ["Lu", 0.9619, 0.8914, 0.9202], ["O", 0.8764, 0.954, 0.7047], ["O", 0.6838, 0.5705, 0.9003], ["O", 0.0531, 0.0233, 0.6607], ["O", 0.6455, 0.3281, 0.9587], ["Lu", 0.2993, 0.3061, 0.9338], ["O", 0.3289, 0.8003, 0.7086], ["O", 0.7676, 0.9611, 0.833], ["Lu", 0.499, 0.3936, 0.8695], ["O", 0.9319, 0.2452, 0.7377], ["O", 0.2708, 0.7334, 0.8171], ["Si", 0.1762, 0.171, 0.675]]}, "definitions": "The barrier for holes is the channel's valence edge less the insulator's, and that for electrons is the insulator's conduction edge less the channel's. By our own rule, the glass's valence edge passes over one filled level for every 20 anions, which in oxides usually puts it 0.2 to 0.7 eV under the highest, and with nitrogen can put it further. Its conduction edge passes over up to as many empty levels that are spread over fewer than ten atoms.", "run_times": ["r²SCAN and HSE06 on the channel's crystal (4 atoms): 11 s on 16 vCPUs (Intel Xeon).", "melt, quench and vibrations of the glass with PET-MAD, 6 runs (106 atoms): 915 to 2,769 s each on 4 vCPUs (AMD EPYC, Intel Xeon).", "r²SCAN relaxation of the glass in the DFT code, 6 runs (106 atoms): 252 to 762 s each on 16 vCPUs (AMD EPYC, Intel Xeon).", "levels of the glass in the DFT code, once with HSE06 and twice with dielectric-dependent PBE0, 6 runs (106 atoms): 599 to 794 s each on 16 vCPUs (Intel Xeon).", "melt and quench of the insulator on the channel with PET-MAD, 10 runs (283 atoms): 1,210 to 1,611 s each on 16 vCPUs (AMD EPYC).", "r²SCAN relaxation of the stack in the DFT code, 10 runs (373 atoms): 487 to 1,482 s each on 16 vCPUs (AMD EPYC, Intel Xeon)."]}